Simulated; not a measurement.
{"formula": "Sr2ScGaSe5", "space_group": "Cmc2_1", "property": "orbital make-up of the electronic states", "method": {"name": "r²SCAN+rVV10, with Löwdin's projections of the states", "program": "our DFT code", "known_error": "In our tests on 61 crystals, our DFT code and VASP agreed within 0.05 eV on a centre and 1 point on a share nine times in ten, but another choice of orbitals often changes a share by 10 to 60% of itself, and typically moves a centre by 0.1 eV, or by 0.3 for an early metal's d and 0.7 for a metal's p."}, "notes": ["Our DFT code projects the states on free atoms' orbitals, made orthogonal by Löwdin's method, and our own script averages over energy, so counts and shares are approximate.", "A shell's centre is the mean energy of the middle 80% of its filled states, over all its element's atoms, and its marks are the means around their 10% and 90% points. Its count includes its share of the bonds, so a formally empty shell has one too.", "Energies are from the valence-band top, and states are counted down to −17 eV. A shell may have gaps between its marks, so its centre is a mean and needn't be a level. Weight in a distant band can pull a mark far out, and the centre too.", "The shares of the highest filled and the lowest empty state are means over any states that are degenerate with them. Those within 0.3 eV can differ, since a flatter band nearby can outweigh that state.", "The rest of the states lies in shells that aren't named, such as most elements' outer s, or in no orbital, as between the atoms. Most metals' empty p shells aren't projected on, so their neighbours' counts and shares take in part of that weight.", "The empty d shell of Sr is projected on for the shares, and not for the counts.", "The d shells of Sr and Sc are wide enough to take in part of the neighbours' states, so their weight in the filled states can be too high.", "These states are calculated without spin–orbit coupling, which would split Se 4p.", "The remaining notes are on the crystal's structure and ground state.", "The gap in r²SCAN+rVV10 is typically 20 to 30% too narrow, by our tests."], "values": {"filled_shells": {"Sc 3d": {"electrons_per_atom": 1.6, "centre_eV": null, "lower_mark_eV": null, "upper_mark_eV": -1.0}, "Ga 4s": {"electrons_per_atom": 1.0, "centre_eV": -7.18, "lower_mark_eV": -13.2, "upper_mark_eV": -4.5}, "Ga 4p": {"electrons_per_atom": 1.8, "centre_eV": null, "lower_mark_eV": null, "upper_mark_eV": -1.9}, "Se 4p": {"electrons_per_atom": 4.9, "centre_eV": -1.91, "lower_mark_eV": -3.9, "upper_mark_eV": -0.6}}, "shares_within_0.3_eV_of_the_valence_band_top_percent": {"Se 4p": 91, "Sr 4d": 3, "Sc 3d": 3, "Ga 4p": 1, "the rest": 2}, "shares_within_0.3_eV_of_the_conduction_band_bottom_percent": {"Sc 3d": 42, "Ga 4s": 15, "Se 4p": 14, "Sr 4d": 13, "Ga 4p": 6, "the rest": 10}, "shares_of_the_highest_filled_state_percent": {"Se 4p": 95, "Sc 3d": 2, "Sr 4d": 1, "Ga 4p": 1, "the rest": 2}, "shares_of_the_lowest_empty_state_percent": {"Ga 4s": 37, "Se 4p": 23, "Ga 4p": 13, "Sr 4d": 6, "Sc 3d": 4, "the rest": 17}}, "structure": {"cell": {"a": 4.007, "b": 18.112, "c": 12.685}, "sites": [["Sr", "4a", 0, 0.119, 0], ["Sr", "4a", 0, 0.1292, 0.3636], ["Sc", "4a", 0, 0.2091, 0.6585], ["Ga", "4a", 0, 0.4404, 0.2501], ["Se", "4a", 0, 0.0491, 0.6397], ["Se", "4a", 0, 0.2924, 0.0183], ["Se", "4a", 0, 0.3112, 0.3098], ["Se", "4a", 0, 0.3522, 0.679], ["Se", "4a", 0, 0.4982, 0.9126]], "relaxed_in": "r²SCAN+rVV10", "starting_structure": "a calculated one from the Alexandria database"}, "ground_state": {"method": "r²SCAN+rVV10", "program": "our DFT code", "energy_above_hull_meV_per_atom": 8, "magnetic_order": "none"}, "notes_on_the_results": {"notes": ["Part of Sc 3d lies far down, among the s bands, which pull its lower mark down to −8.0 eV, and can pull its centre too, which comes out at −2.12 eV, so neither is given as a value.", "Part of Ga 4p lies far down, among the s bands, which pull its lower mark down to −12.6 eV, and can pull its centre too, which comes out at −5.73 eV, so neither is given as a value."]}, "run_times": {"this_property": ["Our DFT code, r²SCAN+rVV10 single point with density of states, 2 runs (18 atoms, 147 k-points, 980-point k-mesh for the density of states): 3.4 to 3.5 min each on 16 vCPUs (AMD EPYC).", "Of these, the runs added for the analysis of the shells (methods run: r²SCAN+rVV10) used 54 vCPU-minutes.", "Of these, the runs added for the analysis of the band edges (methods run: r²SCAN+rVV10) used 57 vCPU-minutes.", "A calculation may also rest on runs that weren't added for it."]}}